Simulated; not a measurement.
{"formula": "LiPdCd2", "space_group": "Fm-3m", "property": "optical response and colour of a metal", "method": {"name": "r²SCAN", "program": "our DFT code", "known_error": "In our tests on 21 metals, its reflectance near 633 nm missed the measured one by 4 percentage points in the median, but by 19 to 28 in copper, TiN and AuAl₂, and in an earlier test by 38 in VN."}, "notes": ["The spectrum is that of independent particles, without local fields or spin–orbit coupling. The free electrons' damping isn't calculated, but taken as 0.1 eV. The transitions between bands are smeared by 0.1 eV, and their lifetimes, which would smooth peaks and dips, are left out.", "A reflectance is a flat surface's at normal incidence, and the colour is that of its mirror reflection in daylight. They and ε are means over polarisations. The film is free-standing and has that mean ε, and the sunlight is AM1.5G. The sphere is far smaller than the wavelength, and a value for a range is a mean over photon energy. The dip is the lowest clear local minimum from 390 to 750 nm, and its place is only rough.", "The lowest plasmon is taken as the first energy at which ε₁ rises through zero with an ε₂ under 2, or under 5 if that zero is sharp. The strongest peak of energy loss can lie far higher. Over 8 eV ε₁ often grazes zero, so the plasmon can be many eV wide, and another zero could have counted. Its energy hasn't been tested against measurement."], "values": {"unscreened_plasma_energy_of_free_electrons_eV": 8.03, "lowest_plasmon_eV": 10.36, "interband_onset_eV": null, "reflectance_percent": {"450 nm": 42, "550 nm": 84, "633 nm": 90, "650 nm": 90}, "permittivity_at_633_nm": {"ε1": -15, "ε2": 3.3}, "dip_in_reflectance": {"wavelength_nm": 420, "reflectance_percent": 40}, "interband_ε2": {"0.5 eV": 18, "0.75 eV": 20, "1 eV": 23, "1.25 eV": 10, "1.5 eV": 6.0, "2 eV": 2.3, "3 eV": 7.0, "5 eV": 2.6}, "plasmonic_quality_−ε1/ε2_at_633_nm": 4.5, "colour_CIELAB": {"L*": 92, "a*": -2, "b*": 34, "C*": 34}, "sunlight_absorbed_by_an_opaque_piece_percent": 19, "daylight_through_a_10_nm_film_percent": 60, "absorption_of_a_small_sphere_in_water_um2_per_um3": {"400 to 700 nm": 35, "700 to 1350 nm": 1.4}, "mean_interband_ε2_from_800_to_2500_nm": 16}, "structure": {"cell": {"a": 6.485}, "sites": [["Li", "4a", 0, 0, 0], ["Pd", "4b", 0.5, 0.5, 0.5], ["Cd", "8c", 0.25, 0.25, 0.25]], "relaxed_in": "r²SCAN", "starting_structure": "a calculated one from the Materials Project"}, "ground_state": {"method": "r²SCAN", "program": "our DFT code", "energy_above_hull_meV_per_atom": 0, "magnetic_order": "none"}, "repeats": [{"of": "a metal's optical spectrum", "report": ["Where the record gives no value, any figure that this repeat has for it isn't a value either.", "Optical spectrum by independent particles, in VASP with r²SCAN, on the structure that r²SCAN relaxed in our DFT code, without local fields or spin–orbit coupling. It takes from our DFT code what the highest bands add to ε₁. The free electrons' damping isn't calculated, but taken as 0.1 eV. VASP smears the transitions by 0.13 eV, against 0.1 in our DFT code, so more of the lowest ones' absorption can show at 0.5 eV.", "The free electrons' plasma energy is 7.93 eV. The mean ε₁ first rises through zero at 7.64 eV, but with an ε₂ of 2.3 that is too damped to count as a plasmon. With such a loss a zero counts only if its width is under a fifth of its energy, and this one's width is 3.86 eV. The lowest zero that is sharp, or has little loss, is the plasmon at 10.22 eV.", "The transitions between bands give a mean ε₂ of 17 at 0.5 eV, 22 at 1 eV, 2.3 at 2 eV, 7.1 at 3 eV and 2.6 at 5 eV. Up to 8 eV, it has peaks of 9.6 at 3.3 eV and 3.6 at 5.8 eV. It is already over 1 at 0.3 eV, the lowest energy that is looked at, so no onset is given. A clear window, in which it stays under 1 just above the plasmon, is looked for only where the plasmon lies under 5 eV.", "At 633 nm (1.96 eV) the mean ε is −14 + 3.3i, so that −ε₁/ε₂ is 4.3, and a flat surface reflects 90%, as a mean over polarisations.", "It reflects 42% at 450 nm, 82% at 550 nm and 90% at 650 nm, with a dip to 40% at 428 nm. In daylight that is a lightness L* of 91, with a* = −1 (red is positive and green negative) and b* = 33 (yellow is positive and blue negative), for a chroma of 33.", "An opaque piece absorbs 19% of sunlight (AM1.5G), and a free film 10 nm thick would pass 60% of daylight.", "A sphere of it in water, far smaller than the wavelength, has a cross-section for absorption, in μm² for each μm³, of 35 from 400 to 700 nm and 1.4 from 700 to 1350 nm, as means over photon energy. Between 0.5 and 5 eV its most prominent peak is at 4.64 eV, where it is 149 and ε is −2.4 + 2.9i. The sphere's plasmon needs ε₁ near −3.5 and a small ε₂.", "From 800 to 2500 nm the transitions between bands give a mean ε₂ of 16. Within that range their ε₂ is 17 at 0.5 eV, 21 at 0.75 eV, 22 at 1 eV, 10 at 1.25 eV and 6.2 at 1.5 eV.", "These values are from the mean of the spectra on several k-meshes, whose plasma energies are 7.9, 7.9 and 7.9 eV."]}], "notes_on_the_results": {"notes": ["The mean ε₁ first rises through zero at 7.64 eV, but with an ε₂ of 2.2 that is too damped to count as a plasmon. With such a loss a zero counts only if its width is under a fifth of its energy, and this one's width is 3.12 eV. The lowest zero that is sharp, or has little loss, is the plasmon at 10.36 eV.", "Up to 8 eV, the mean ε₂ of the transitions between bands has local peaks of 25 at 0.9 eV, 9.6 at 3.3 eV and 3.6 at 5.8 eV. It is already over 1 at 0.3 eV, the lowest energy that is looked at, so no onset is given. A clear window, in which it stays under 1 just above the plasmon, is looked for only where the plasmon lies under 5 eV.", "Between 0.5 and 5 eV, a small sphere of it in water absorbs with its most prominent peak at 4.68 eV, where its cross-section for each volume is 143 μm² per μm³ and ε is −2.3 + 2.9i. The sphere's plasmon needs ε₁ near −3.5 and a small ε₂."]}, "run_times": {"this_property": ["Our DFT code, r²SCAN single point with independent-particle optics (4 atoms, 1,024 k-points, 58 bands, k·p interpolation between the k-points): 22 s on 4 vCPUs (Intel Xeon)."]}}